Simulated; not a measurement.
{"formula": "MgZnF4", "space_group": "Pnc2", "property": "piezoelectric response", "method": {"name": "r²SCAN, from the Berry phases and stresses of strained cells, the Born charges and the vibrations at Γ, at 0 K", "program": "dft", "known_error": "In our tests of r²SCAN on three crystals like wurtzite, d₃₃ was 2 to 20% from the measured one, and a soft crystal's coefficients, or those whose electrons' and atoms' parts largely cancel, can be much further off."}, "notes": ["The coefficients are the independent ones of one domain, in Voigt's notation, with x along a and y in the plane of a and b. e is for a held strain, and d for a free crystal. Both change sign in the inverted crystal.", "The remaining notes are on the crystal's structure and ground state.", "The gap of a halide in r²SCAN is typically 25 to 35% too narrow, by our tests."], "values": {"largest_longitudinal_e_C_per_m2": 0.14, "largest_longitudinal_d_pC_per_N": 1.5, "largest_shear_d_pC_per_N": 2.7, "size_of_hydrostatic_d_pC_per_N": 0.2, "largest_longitudinal_g_mV_m_per_N": 25.2, "largest_thickness_coupling_k2_percent": 0.2, "largest_shear_thickness_coupling_k2_percent": 0.7, "largest_clamped_film_e31f_C_per_m2": 0.18, "largest_harvesting_figure_GPa": 0.57, "e_C_per_m2": {"e15": -0.08, "e24": 0.16, "e31": -0.08, "e32": 0.07, "e33": -0.06}, "d_pC_per_N": {"d15": -1.8, "d24": 2.6, "d31": -0.9, "d32": 1.7, "d33": -0.9}, "elastic_constants_GPa": {"C11": 174, "C12": 86.0, "C13": 71.9, "C22": 135, "C23": 88.7, "C33": 158, "C44": 60.2, "C55": 40.9, "C66": 51.8}}, "structure": {"cell": {"a": 5.096, "b": 4.63, "c": 5.606}, "sites": [["Mg", "2a", 0, 0, 0], ["Zn", "2b", 0.5, 0, 0.3183], ["F", "4c", 0.1631, 0.2331, 0.2685], ["F", "4c", 0.3268, 0.7276, 0.5407]], "relaxed_in": "r²SCAN", "starting_structure": "a calculated one from the Alexandria database"}, "ground_state": {"method": "r²SCAN", "program": "dft", "energy_above_hull_meV_per_atom": 6, "magnetic_order": "none"}, "notes_on_the_results": {"notes": ["The longitudinal e is largest in size along (x, y, z) = (0.00, 0.85, 0.53), at +0.14 C/m². Of that, 0.00 comes from the electrons with the atoms held, and +0.14 from the atoms' shifts, to which the vibration at 153 cm⁻¹ (52% F and 45% Zn, by kinetic energy) gives +0.24.", "A plate's most nearly longitudinal thickness vibration has a coupling k² of up to 0.2%, with the plate's normal along (x, y, z) = (0.00, 0.89, 0.46). Along it, the static permittivity with the cell held is 6.8, and the stiffness against stretching is 161 GPa. A shear thickness vibration's k² is up to 0.7%, with the normal along b. Its motion is along (x, y, z) = (0.00, 0.00, 1.00), with an e of 0.16 C/m² in size and a stiffness at zero field of 60.2 GPa. The static permittivity along that normal is 6.8.", "In a film that its substrate holds in the plane, the transverse coefficient e₃₁,f, which is the charge on its faces for a stretch in the plane, is up to 0.18 C/m² in size, with the film's normal along (x, y, z) = (0.00, 0.82, 0.57). With that normal, e₃₁,f is −0.18 C/m² for a stretch along (x, y, z) = (0.00, −0.57, 0.82), against −0.11 for one across that. Of the −0.18, +0.01 comes from the electrons with the atoms held, and −0.19 from the atoms' shifts, to which the vibration at 153 cm⁻¹ (52% F and 45% Zn, by kinetic energy) gives −0.31. The harvesting figure e₃₁,f²/ε is up to 0.57 GPa, with the normal along (x, y, z) = (0.00, 0.82, 0.57), where the film's relative permittivity is 6.7.", "In size, the largest longitudinal d is 1.5 pC/N, along (x, y, z) = (0.00, 0.85, 0.52). The largest voltage coefficient g of a plate with electrodes on its faces, which is d over the free crystal's permittivity, both along its normal, is 25.2 mV m/N, along (x, y, z) = (0.00, 0.85, 0.53). The largest shear coefficient of any cut is 2.7 pC/N in size, with the field along (x, y, z) = (0.33, 0.51, 0.79), and the shear in a plane that contains the field. The hydrostatic coefficient, which is the polarisation that an equal pressure on all sides gives, is 0.2 pC/N in size. For a field along the polar axis, in whichever sense gives the larger result, the least of the three principal strain coefficients is −0.9 pC/N."]}, "run_times": {"this_property": ["r²SCAN DFPT Γ-point phonons, permittivity and Born charges with their ground state (12 atoms, 72 k-points, further k-points of its own for the field's response): 25 s on 16 vCPUs (AMD EPYC).", "r²SCAN single point with Berry-phase polarisation, 7 runs (12 atoms, 150 k-points): 11 to 12 s each on 4 vCPUs (AMD EPYC), summing to 81 s.", "Together these used 12 vCPU-minutes."]}}